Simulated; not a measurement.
{"formula": "Fe2SnCl6", "space_group": "C2/m", "property": "magnetic ground state among collinear orders", "method": {"name": "r²SCAN+U (U = 2.5 eV on Fe)", "program": "dft", "known_error": "On oxides and halides with a U in our tests, it told rightly whether a magnet has a net moment or is an antiferromagnet in 158 of 184, missed measured ordered moments by 0.3 μB on average, and gave an order to 10 of 11 that really have none. Its competing phases and elements may have used any of our builds. Put on one zero, their energies agreed within 0.13 meV per atom in nine of ten, but about one magnetic run in fifty ended in another state."}, "notes": ["The moments are spins alone, and a site's is that within a sphere whose radius is about 0.4 of its atom's shortest bond.", "A label such as Cl2 counts that element's sites, in the structure's order.", "The values with spin–orbit coupling rest on a further run, with no atom moved and the spins started along c. All the others leave it out.", "In our tests on five chlorides and bromides, the gap in r²SCAN with a U was up to 1.5 eV too narrow.", "With a U, an order of the d orbitals can distort a crystal far more than it really does."], "caution": "Some of these results are doubtful; see the notes after them.", "values": {"magnetic_order": "antiferromagnetic", "kind_of_order_is_decided_in_this_method": true, "net_moment_μB_per_formula_unit": 0.0, "site_moments_μB": {"Fe": [3.62, -3.62], "Cl2": [0.05, -0.05], "Cl1": [0.05, -0.05]}, "with_spin_orbit": {"sizes_of_spin_moments_μB": {"Fe": 3.61}}, "without_it_on_the_same_k_points": {"sizes_of_spin_moments_μB": {"Fe": 3.62}}, "list_of_orders": [{"order": "the ground state's order (spins opposed in none of the Fe–Fe pairs at 3.71 Å, all at 6.17 Å and none at 6.39 Å)", "energy_meV_per_magnetic_atom": -1.7}, {"order": "spins opposed in 1/3 of the Fe–Fe pairs at 3.71 Å, none at 6.17 Å and half at 6.39 Å", "energy_meV_per_magnetic_atom": -0.3}, {"order": "parallel spins", "energy_meV_per_magnetic_atom": 0}, {"order": "spins opposed in 1/3 of the Fe–Fe pairs at 3.71 Å, all at 6.17 Å and all at 6.39 Å", "energy_meV_per_magnetic_atom": 0.1}, {"order": "spins opposed in all of the Fe–Fe pairs at 3.71 Å, all at 6.17 Å and none at 6.39 Å", "energy_meV_per_magnetic_atom": 1.8}]}, "structure": {"cell": {"a": 6.483, "b": 11.008, "c": 6.165, "beta": 90.61}, "sites": [["Fe", "4g", 0, 0.3315, 0], ["Sn", "2c", 0, 0, 0.5], ["Cl", "4i", 0.3616, 0, 0.7701], ["Cl", "8j", 0.1811, 0.1808, 0.2285]], "relaxed_in": "r²SCAN+U (U = 2.5 eV on Fe)", "starting_structure": "a calculated one from the Open Quantum Materials Database"}, "ground_state": {"method": "r²SCAN+U", "program": "dft", "energy_above_hull_meV_per_atom": 27}, "notes_on_the_results": {"notes": ["By their coarse meshes of k-points, the list's energies can be several meV off.", "The crystal's relaxation began in space group P-31m with 9 atoms in the primitive cell, and didn't keep that symmetry.", "Spins are parallel out to 3.71 Å, and opposed in all of the Fe–Fe pairs at 6.17 Å and in none at 6.39 Å. The spins form alternating (001) layers, 6.2 Å apart.", "This is the lowest state found from 13 collinear starts. The list's distances and energies, per Fe, are from rougher runs with fewer k-points, on the structure relaxed from parallel spins. With the full k-points, and relaxed only where that promised a gain, this state lies 1.7 meV per Fe below parallel spins. Relaxing this order promised next to no gain, so its structure is the one to which the parallel start relaxed. The list leaves out further states, from +0.1 up.", "The electrons with a U may settle in several states, and this is the lowest that a search found in this cell. The orbitals with a U have less symmetry than the starting structure, and the atoms were free to follow. A run that starts from free atoms' orbitals, with high parallel spins, ends instead in a metal. That lies 160 meV per atom above the lowest state that a search of the orbitals finds, with both on a starting guess that a learned potential had relaxed and DFT hadn't."]}}